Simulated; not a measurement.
{"formula": "Li4InBr5", "space_group": "P3m1", "property": "relaxed structure and formation energy", "method": {"name": "r²SCAN+rVV10", "program": "dft"}, "notes": ["A learned potential took the relaxation's first steps, and DFT finished it. No distortion of lower symmetry was looked for, except any that an order of spins or orbitals brings, so the crystal may be unstable against one.", "The hull is built from a list of measured and predicted phases of these elements, in the same method. Most of those were relaxed by a learned potential and then loosely by DFT, which in a few left the potential's cell as it was.", "A label such as Li1 counts that element's sites, in the structure's order.", "The formation energy is relative to bcc Li, fcc In and solid Br₂.", "Our list of phases has no other structure of this formula, so none was compared.", "The gap of a halide in r²SCAN+rVV10 is typically 25 to 35% too narrow, by our tests."], "values": {"formation_energy_eV_per_atom": -1.48, "energy_above_hull_meV_per_atom": 57, "cohesive_energy_eV_per_atom": 3.13, "band_gap_eV": 1.63, "gap_is_direct": false, "least_direct_gap_eV": 1.86, "density_g_per_cm3": 3.29, "volume_Å3_per_atom": 27.39, "magnetic_order": "none", "dimensions_of_bonding": 3, "is_polar": true, "nearest_neighbours_Å": {"Li–Br": 2.49, "In–Br": 3.04}, "neighbours": {"Li1, Li2, Li3, Li4, Li5, Li6, Li7 and Li8": "4 Br at 2.49 to 2.57 Å [LiBr₄ tetrahedron]", "In1 and In2": "4 Br at 3.04 to 3.39 Å [InBr₄, with angles of 86 and 128°]", "Br1, Br2, Br3, Br6, Br7 and Br8": "4 Li at 2.49 to 2.55 Å", "Br4 and Br5": "1 Li at 2.56 to 2.57 Å and 3 In at 3.04 Å", "Br9 and Br10": "3 Li at 2.51 to 2.52 Å and 1 In at 3.39 Å"}, "lowest_mixture_of_other_formulas": [{"formula": "LiBr", "space_group": "Fm-3m", "share_of_atoms": 0.8, "formation_energy_eV_per_atom": -1.736, "structure_is_from": "the Materials Project"}, {"formula": "InBr", "space_group": "Cmcm", "share_of_atoms": 0.2, "formation_energy_eV_per_atom": -0.741, "structure_is_from": "the Materials Project"}], "energy_above_that_mixture_meV_per_atom": 57}, "structure": {"cell": {"a": 4.132, "c": 37.048}, "sites": [["Li", "1a", 0, 0, 0], ["Li", "1a", 0, 0, 0.1777], ["Li", "1a", 0, 0, 0.3556], ["Li", "1a", 0, 0, 0.5331], ["Li", "1a", 0, 0, 0.7665], ["Li", "1b", "1/3", "2/3", 0.0887], ["Li", "1b", "1/3", "2/3", 0.2666], ["Li", "1b", "1/3", "2/3", 0.4446], ["In", "1b", "1/3", "2/3", 0.6535], ["In", "1b", "1/3", "2/3", 0.8867], ["Br", "1a", 0, 0, 0.0685], ["Br", "1a", 0, 0, 0.2464], ["Br", "1a", 0, 0, 0.4244], ["Br", "1a", 0, 0, 0.6025], ["Br", "1a", 0, 0, 0.8357], ["Br", "1b", "1/3", "2/3", 0.1574], ["Br", "1b", "1/3", "2/3", 0.3354], ["Br", "1b", "1/3", "2/3", 0.5133], ["Br", "1b", "1/3", "2/3", 0.7451], ["Br", "1b", "1/3", "2/3", 0.9783]], "relaxed_in": "r²SCAN+rVV10", "before_relaxation": {"source": "a calculated one from the Alexandria database", "space_group": "P3m1", "cell": {"a": 4.239, "c": 37.364}, "sites": [["Li", "1a", 0, 0, 0], ["Li", "1a", 0, 0, 0.1775], ["Li", "1a", 0, 0, 0.3558], ["Li", "1a", 0, 0, 0.5336], ["Li", "1a", 0, 0, 0.767], ["Li", "1b", "1/3", "2/3", 0.0883], ["Li", "1b", "1/3", "2/3", 0.2667], ["Li", "1b", "1/3", "2/3", 0.4448], ["In", "1b", "1/3", "2/3", 0.6539], ["In", "1b", "1/3", "2/3", 0.8868], ["Br", "1a", 0, 0, 0.0689], ["Br", "1a", 0, 0, 0.2469], ["Br", "1a", 0, 0, 0.4251], ["Br", "1a", 0, 0, 0.6039], ["Br", "1a", 0, 0, 0.8368], ["Br", "1b", "1/3", "2/3", 0.1577], ["Br", "1b", "1/3", "2/3", 0.3361], ["Br", "1b", "1/3", "2/3", 0.5142], ["Br", "1b", "1/3", "2/3", 0.746], ["Br", "1b", "1/3", "2/3", 0.9786]]}}, "notes_on_the_results": {"notes": ["Through its 4 Br, each Li shares corners with 6 to 12 Li (Li–Br–Li 107 to 112°) and 0 to 6 In. Through its 4 Br, each In shares corners with 6 Li and 6 In (In–Br–In 86°).", "No moments survive from a start with parallel spins.", "The band gap is indirect, from H to M. The least direct gap lies at M."], "on_the_method": {"known_error": "On compounds with a large volume per atom in our tests, it missed measured formation enthalpies by 0.06 eV per atom and volumes by 1.7% on average. Its competing phases and elements may have used any of our builds. Put on one zero, their energies agreed within 0.13 meV per atom in nine of ten, but about one magnetic run in fifty ended in another state."}}, "run_times": {"relaxation_and_ground_state": ["The learned potential PET-MAD, first guess at the structure, which DFT may not use (20 atoms): 8 s on 4 vCPUs (AMD EPYC).", "r²SCAN+rVV10 single point (20 atoms, 36 k-points, spin-polarised): 10 s on 16 vCPUs (Intel Xeon).", "r²SCAN+rVV10 relaxation, 2 runs (20 atoms): 10 s (81 k-points, 2 steps) and 19 s (36 k-points, 8 steps) on 16 vCPUs (Intel Xeon).", "r²SCAN+rVV10 single point with band energies, 2 runs (20 atoms, 36 k-points): 10 s (bands at 28 k-points) and 14 s (bands at 16 k-points) on 16 vCPUs (Intel Xeon).", "Together these used 17 vCPU-minutes."]}}